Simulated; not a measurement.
{"formula": "Nb10Si7", "space_group": "P-31m", "property": "optical response and colour of a metal", "method": {"name": "r²SCAN", "program": "dft", "known_error": "In our tests on 21 metals, its reflectance near 633 nm missed the measured one by 4 percentage points in the median, but by 19 to 28 in copper, TiN and AuAl₂, and in an earlier test by 38 in VN."}, "notes": ["The spectrum is that of independent particles, without local fields or spin–orbit coupling. The free electrons' damping isn't calculated, but taken as 0.1 eV. The transitions between bands are smeared by 0.1 eV, and their lifetimes, which would smooth peaks and dips, are left out.", "A reflectance is a flat surface's at normal incidence, and the colour is that of its mirror reflection in daylight. They and ε are means over polarisations. The film is free-standing and has that mean ε, and the sunlight is AM1.5G. The sphere is far smaller than the wavelength, and a value for a range is a mean over photon energy.", "The lowest plasmon is taken as the first energy at which ε₁ rises through zero with an ε₂ under 2, or under 5 if that zero is sharp. The strongest peak of energy loss can lie far higher. Over 8 eV ε₁ often grazes zero, so the plasmon can be many eV wide, and another zero could have counted. Its energy hasn't been tested against measurement."], "structure": {"cell": {"a": 7.682, "c": 5.315}, "sites": [["Nb", "2c", "1/3", "2/3", 0], ["Nb", "2d", "1/3", "2/3", 0.5], ["Nb", "6k", 0.2616, 0, 0.2664], ["Si", "1a", 0, 0, 0], ["Si", "6k", 0.3929, 0, 0.7518]], "relaxed_in": "r²SCAN", "starting_structure": "a guess, made by putting other elements into another crystal's structure, and relaxing or resizing it with learned potentials"}, "values": {"unscreened_plasma_energy_of_free_electrons_eV": 2.77, "least_unscreened_plasma_energy_over_polarisations_eV": 2.72, "polarisation_of_plasmon_and_onset": "none, as they are those of the mean ε", "lowest_plasmon_eV": 20.61, "interband_onset_eV": null, "reflectance_percent": {"450 nm": 50, "550 nm": 51, "633 nm": 57, "650 nm": 57}, "permittivity_at_633_nm": {"ε1": -0.76, "ε2": 23}, "interband_ε2": {"0.5 eV": 72, "0.75 eV": 58, "1 eV": 42, "1.25 eV": 36, "1.5 eV": 31, "2 eV": 22, "3 eV": 16, "5 eV": 12}, "plasmonic_quality_−ε1/ε2_at_633_nm": 0.03, "colour_CIELAB": {"L*": 77, "a*": 4, "b*": 2, "C*": 4}, "sunlight_absorbed_by_an_opaque_piece_percent": 42, "daylight_through_a_10_nm_film_percent": 24, "width_of_hyperbolic_range_eV": 0.0, "absorption_of_a_small_sphere_in_water_um2_per_um3": {"400 to 700 nm": 13, "700 to 1350 nm": 4.4}, "mean_interband_ε2_from_800_to_2500_nm": 46}, "ground_state": {"method": "r²SCAN", "program": "dft", "energy_above_hull_meV_per_atom": 47, "magnetic_order": "none"}, "notes_on_the_results": {"notes": ["The free electrons' plasma energy is 2.77 eV (2.8 across c and 2.7 along c). The mean ε₁ first rises through zero at 1.06 eV, but with an ε₂ of 40 that is too damped to count as a plasmon. The lowest zero that is sharp, or has little loss, is the plasmon at 20.61 eV.", "The mean ε₂ of the transitions between bands is already over 1 at 0.3 eV, the lowest energy that is looked at, so no onset is given. A clear window, in which it stays under 1 just above the plasmon, is looked for only where the plasmon lies under 5 eV.", "At 633 nm, by axis, ε is 1.2 + 23i across c and −4.7 + 22i along c. Depending on the polarisation, it reflects 55% across c and 59% along c, a contrast of 4 points.", "The absorption of a small sphere of it in water has no strong, clear peak between 0.5 and 5 eV, but rises to 38 μm² per μm³ by 5 eV. The sphere's plasmon needs ε₁ near −3.5 and a small ε₂.", "From 0.99 eV to 2.26 eV, ε₁ is negative for one polarisation and positive for another, and that is the widest of several such stretches. But to count as hyperbolic it has to be larger in size than ε₂ in both, and no such range is 0.05 eV wide. Within that stretch it comes nearest at 1.11 eV, where ε is 3.9 + 36i across c and −5.3 + 47i along c."]}, "run_times": {"this_property": ["r²SCAN single point with independent-particle optics (17 atoms, 288 k-points, 132 empty bands): 42 min on 16 vCPUs (AMD EPYC)."]}}